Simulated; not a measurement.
{"property": "hyperfine couplings of a paramagnetic defect, as ESR and ENDOR would see them", "host": "α-Al₂O₃", "formula": "Al2O3", "defect": "Ga on a site of Al next to a vacancy of Al", "symbol": "Ga_Al–v_Al", "charge": -2, "spin_S": "1/2", "method": "Every coupling is calculated by DFT, and not measured, in the plane-wave PAW program VASP 6.6.1 (a patched build), with the tensors as in Szász, Hornos, Marsman and Gali (Phys. Rev. B 88, 075202). Each is under its method's name: the screened hybrid HSE06; DD-PBE0, an unscreened hybrid with a share of 1/ε∞ = 0.322 of exact exchange (with ε∞ from r²SCAN in our DFT code); the meta-GGA r²SCAN; or the GGA PBEsol. With less exact exchange a trapped carrier tends to spread further. The cell has 190 sites, on r²SCAN's lattice from our DFT code, with the Γ point alone, a cutoff of 405 eV and the PAW files Al_GW, Ga_d_GW and O. The starting structure and the spin came from an earlier search over sites, shapes and spins, in r²SCAN and HSE06 in our DFT code. HSE06 relaxed it at that spin, aiming at forces under 0.05 eV/Å. Each method was then made self-consistent at that one structure and spin, from HSE06's orbitals. The contact term includes VASP's perturbative term for the core's polarisation at O, which VASP finds with a GGA's potential in every method. It leaves out the frozen core's polarisation at Al and Ga. The calculation is scalar-relativistic, with no spin–orbit coupling, and so has no g shift and no orbital term. It has no vibrations either. Nuclear spins, moments and abundances are from EasySpin's table, after Stone (IAEA INDC(NDS)-0658 and 0650).", "lab_check": "For nuclei other than transition-metal guests' own, the method passed its check against 73 measured couplings of 45 centres: HSE06's median error in a coupling's size was 7%, with 65 within 30%. DD-PBE0's was 7%, r²SCAN's 10% and PBEsol's 19%. HSE06's median error in 16 measured quadrupole couplings' sizes was 8%, and 58 of 71 centres had the point group of their source's model. Signs weren't checked, and many of the measured values were read from abstracts or from others' tables. Another 8 measured centres have no finished calculation.", "known_error": "In tests in HSE06 on a few centres, the largest coupling of the atom with the most spin changed by up to 7% in a cell twice as large (5 centres, in SiC, AlN, Si₃N₄ and HfO₂), by up to 3% with a higher cutoff and finer grids (9 centres), and by under 1% when relaxed further (10). In the first two of those tests, weaker couplings changed by up to 11% and 6%. All of those were at the Γ point. For five more centres in smaller cells of InGaZnO₄, In₂O₃ and ZnO, three of them at a mean-value point, the higher cutoff and finer grids changed none by over 4%. In narrower gaps the spin reaches further, and the errors are larger: for Se⁺ in Si, in PBEsol, 512 sites on a mesh changed the nearest Si's coupling by about 20%, and a weaker one by over a factor of two. Each PAW file was tested on a few small radicals or free ions, against all-electron X2C in PySCF in the same functional, with the coupling's operator by our own code. Each isotope below has VASP's error in a for the worst test with s-like spin, and for the worst with pure p or d spin, whose a comes from polarisation alone, where there was such a test. Those errors are percentages of the all-electron HSE06 value, and a positive one lies on the side away from zero. With p or d spin, much of r²SCAN's and PBEsol's difference from HSE06 in a is this error in the core's treatment, so b and the atoms' spins compare the functionals more fairly. The field gradients weren't tested in that way. Quadrupole couplings of B, Zn, Ga, Ge and In may be somewhat off. Searching 61 defects again, with three times the random moves, found a lower state at 7 of their 183 stable charges (4%).", "definitions": "Couplings are for H = S·A·I, with the state's whole spin S, and include the sign of the isotope's magnetic moment. The isotropic part a is the contact term. The axial part b is half of the dipolar principal value of largest size, so an axial tensor has a + 2b along its axis and a − b across it. At g = 2, 28.0 MHz splits a line by 1 mT. Vzz is the electric field gradient's principal value of largest size, and η is |Vxx − Vyy|/|Vzz|. In the methods other than HSE06, b and Vzz are from the principal values whose axes lie nearest to HSE06's. An atom's spin is the net spin, in electrons, of all the space that is nearer to it than to any other atom, so a vacancy's is shared among its neighbours. The parts by angular momentum are those within its PAW sphere, which misses much of a diffuse orbital and can take in some of a neighbour's. Places are in Å from the defect's middle. They and the axes are in the Cartesian frame of the primitive cell below. A small v is a vacancy.", "notes": ["The quadrupole coupling of Al may be somewhat too small, through its PAW file."], "structure_in_HSE06": {"in_words": "One Al lies between the sites, with 6 O at 1.90 to 1.94 Å. One Ga lies on a 6-fold site of Al, with 6 O at 1.81 to 2.19 Å. A 6-fold site of Al is empty, 1.94 Å from the Al and 2.60 Å from the Ga. A 6-fold site of Al is empty, 1.91 Å from the Al and 5.06 Å from the Ga. The two empty sites are 3.85 Å apart. Those two atoms are 3.55 Å apart. A host's atom between the sites, with an empty site beside it, has sometimes just swung aside, with its bonds whole.", "atoms_as_element_x_y_z_spin": ["Al -0.56 -0.31 -0.62 0.00", "Ga 1.67 0.94 1.84 0.00", "O 0.92 -0.41 2.79 0.01", "O -2.20 -0.22 0.38 0.01", "O 0.35 1.05 0.33 0.00", "O 1.10 -0.44 -1.57 0.00", "O -1.48 -1.69 -1.58 0.00", "O -1.29 1.17 -1.58 0.00", "O 0.16 -1.82 0.37 0.01", "O 1.06 2.58 2.64 0.00", "O 3.50 0.93 2.66 0.00", "O 2.59 -0.22 0.48 0.00", "O -1.32 0.98 2.78 0.02", "O 0.21 -1.66 -3.97 0.00", "O 0.23 1.02 -3.97 0.00", "O -2.10 -0.31 -3.97 0.00", "O 2.56 2.36 0.43 0.00", "O -1.34 -1.73 2.80 0.79", "Al -0.55 -0.31 -4.97 0.00", "Al -0.53 -0.27 3.90 -0.01"]}, "spin_on_all_atoms_by_element": {"HSE06": {"Al": -0.02, "Ga": 0.0, "O": 1.02}, "DD-PBE0": {"Al": -0.02, "Ga": 0.0, "O": 1.02}, "r²SCAN": {"Al": -0.02, "Ga": 0.0, "O": 1.02}, "PBEsol": {"Al": -0.01, "Ga": 0.0, "O": 1.01}}, "isotopes": {"⁶⁹Ga": {"I": "3/2", "γ/2π_MHz/T": 10.248, "Q_barn": 0.171, "natural_abundance_percent": 60.108, "tests_on_radicals": {"with s-like spin": {"all_electron_a_in_HSE06_MHz": 1783, "VASP's_error_percent": {"HSE06": -1, "r²SCAN": -3, "PBEsol": 0}}, "with pure p spin": {"all_electron_a_in_HSE06_MHz": -310, "VASP's_error_percent": {"HSE06": 22, "r²SCAN": 31, "PBEsol": 5}}, "VASP's_error_in_b_in_HSE06_percent": -2}}, "²⁷Al": {"I": "5/2", "γ/2π_MHz/T": 11.103, "Q_barn": 0.1466, "natural_abundance_percent": 100.0, "tests_on_radicals": {"with s-like spin": {"all_electron_a_in_HSE06_MHz": 640, "VASP's_error_percent": {"HSE06": -1, "r²SCAN": -5, "PBEsol": 0}}, "with pure p spin": {"all_electron_a_in_HSE06_MHz": -118, "VASP's_error_percent": {"HSE06": 4, "r²SCAN": 11, "PBEsol": -4}}, "VASP's_error_in_b_in_HSE06_percent": 0}}, "¹⁷O": {"I": "5/2", "γ/2π_MHz/T": -5.774, "Q_barn": -0.0256, "natural_abundance_percent": 0.038, "tests_on_radicals": {"with s-like spin": {"all_electron_a_in_HSE06_MHz": -275, "VASP's_error_percent": {"HSE06": 3, "r²SCAN": 15, "PBEsol": 6}}, "with pure p spin": {"all_electron_a_in_HSE06_MHz": -58.8, "VASP's_error_percent": {"HSE06": 5, "r²SCAN": 69, "PBEsol": 19}}, "VASP's_error_in_b_in_HSE06_percent": 2}}}, "about_the_shells": "No symmetry was imposed on the runs. The approximate point group has those of the crystal's operations that keep the nearby atoms within 0.07 Å (0.2 Å in a flexible network, if its bonds match), and the main spins and their couplings within 15%, in HSE06 or on a mesh if one was run. Spins and tensors are averaged over it, since the supercell and its k-point often have less symmetry than the defect. Where they split like nuclei by more than that, the group found is too low. A shell is the nuclei of one element that lie about as far from the defect's middle and whose principal values match within about 5% of the largest, by symmetry or by chance. Its values are their mean, and its place, neighbours and axis are those of one of them. Only the defect's own atoms, those with the most spin and the most strongly coupled are given, and none that lies nearly as close to the defect's image in the next cell. The values are for one frozen structure, whose spin can be gathered on fewer atoms than ESR finds. A real centre that hops or tunnels between like distortions shows their average, and one on another of the host's sites may differ.", "approximate_point_group": "C1", "shells": [{"nucleus": "⁶⁹Ga", "count": 1, "role": "the defect's own", "place_Å": "1.67 0.94 1.84", "from_the_nearest_atom_with_the_most_spin_Å": 4.13, "neighbours": "6 O at 1.81 to 2.19 Å", "spin_on_each_atom": {"HSE06": 0.0, "DD-PBE0": 0.0, "r²SCAN": 0.0, "PBEsol": 0.001}, "isotropic_a_MHz": {"HSE06": -2.32, "DD-PBE0": -2.02, "r²SCAN": -5.21, "PBEsol": -7.12}, "axial_b_MHz": {"HSE06": 0.3, "DD-PBE0": 0.26, "r²SCAN": 0.53, "PBEsol": 0.88}, "principal_values_in_HSE06_MHz": [-2.71, -2.55, -1.72], "axis_of_b_in_HSE06": "0.56 0.69 -0.46", "quadrupole_coupling_eQVzz/h_MHz": {"HSE06": -18.1, "DD-PBE0": -18.3, "r²SCAN": -17.1, "PBEsol": -16.8}, "η_in_HSE06": 0.64}, {"nucleus": "²⁷Al", "count": 1, "role": "the defect's own", "place_Å": "-0.56 -0.31 -0.63", "from_the_nearest_atom_with_the_most_spin_Å": 3.79, "neighbours": "6 O at 1.90 to 1.94 Å", "spin_on_each_atom": {"HSE06": 0.0, "DD-PBE0": 0.0, "r²SCAN": 0.0, "PBEsol": 0.0}, "isotropic_a_MHz": {"HSE06": -0.31, "DD-PBE0": -0.28, "r²SCAN": -0.56, "PBEsol": -0.72}, "axial_b_MHz": {"HSE06": 0.34, "DD-PBE0": 0.35, "r²SCAN": 0.31, "PBEsol": 0.26}, "principal_values_in_HSE06_MHz": [-0.66, -0.65, 0.36], "axis_of_b_in_HSE06": "-0.22 -0.35 0.91", "quadrupole_coupling_eQVzz/h_MHz": {"HSE06": 3.97, "DD-PBE0": 4.0, "r²SCAN": 3.7, "PBEsol": 3.84}, "η_in_HSE06": 0.35}, {"nucleus": "¹⁷O", "count": 1, "role": "the one with the most spin in HSE06", "place_Å": "-1.34 -1.73 2.80", "neighbours": "3 Al at 1.86 to 2.00 Å", "spin_on_each_atom": {"HSE06": 0.793, "DD-PBE0": 0.835, "r²SCAN": 0.694, "PBEsol": 0.548}, "spin_in_its_sphere_in_HSE06": {"s": 0.012, "p": 0.648}, "isotropic_a_MHz": {"HSE06": -52.6, "DD-PBE0": -59.2, "r²SCAN": -90.8, "PBEsol": -24.7}, "core's_part_of_a_in_HSE06_MHz": 103, "axial_b_MHz": {"HSE06": -123, "DD-PBE0": -129, "r²SCAN": -109, "PBEsol": -84.1}, "principal_values_in_HSE06_MHz": [-299, 70.5, 70.4], "axis_of_b_in_HSE06": "0.06 -0.64 0.77", "quadrupole_coupling_eQVzz/h_MHz": {"HSE06": -13.0, "DD-PBE0": -13.8, "r²SCAN": -11.0, "PBEsol": -7.61}, "η_in_HSE06": 0.23}, {"nucleus": "¹⁷O", "count": 1, "place_Å": "-2.20 -2.95 4.78", "from_the_nearest_atom_with_the_most_spin_Å": 2.48, "neighbours": "4 Al at 1.86 to 2.04 Å", "spin_on_each_atom": {"HSE06": 0.117, "DD-PBE0": 0.099, "r²SCAN": 0.136, "PBEsol": 0.14}, "spin_in_its_sphere_in_HSE06": {"s": 0.003, "p": 0.104}, "isotropic_a_MHz": {"HSE06": -18.5, "DD-PBE0": -19.6, "r²SCAN": -23.4, "PBEsol": -11.1}, "core's_part_of_a_in_HSE06_MHz": 17.1, "axial_b_MHz": {"HSE06": -20.7, "DD-PBE0": -17.9, "r²SCAN": -23.4, "PBEsol": -22.8}, "principal_values_in_HSE06_MHz": [-59.8, 2.27, 2.15], "axis_of_b_in_HSE06": "-0.42 -0.45 0.79", "quadrupole_coupling_eQVzz/h_MHz": {"HSE06": -0.96, "DD-PBE0": -1.02, "r²SCAN": -0.96, "PBEsol": -1.01}, "η_in_HSE06": 0.89}, {"nucleus": "²⁷Al", "count": 1, "place_Å": "-3.04 -1.68 3.55", "from_the_nearest_atom_with_the_most_spin_Å": 1.86, "neighbours": "6 O at 1.83 to 1.96 Å", "spin_on_each_atom": {"HSE06": -0.007, "DD-PBE0": -0.008, "r²SCAN": -0.007, "PBEsol": -0.004}, "spin_in_its_sphere_in_HSE06": {"s": -0.003, "p": -0.005, "d": -0.001}, "isotropic_a_MHz": {"HSE06": -25.3, "DD-PBE0": -25.6, "r²SCAN": -23.4, "PBEsol": -19.1}, "axial_b_MHz": {"HSE06": 1.29, "DD-PBE0": 1.35, "r²SCAN": 1.05, "PBEsol": 0.92}, "principal_values_in_HSE06_MHz": [-27.0, -26.2, -22.7], "axis_of_b_in_HSE06": "0.89 0.07 -0.45", "quadrupole_coupling_eQVzz/h_MHz": {"HSE06": -1.78, "DD-PBE0": -1.82, "r²SCAN": -1.78, "PBEsol": -2.24}, "η_in_HSE06": 0.38}, {"nucleus": "²⁷Al", "count": 1, "place_Å": "-0.52 -3.03 1.71", "from_the_nearest_atom_with_the_most_spin_Å": 1.89, "neighbours": "6 O at 1.86 to 1.94 Å", "spin_on_each_atom": {"HSE06": -0.005, "DD-PBE0": -0.005, "r²SCAN": -0.005, "PBEsol": -0.003}, "spin_in_its_sphere_in_HSE06": {"s": -0.002, "p": -0.004, "d": -0.001}, "isotropic_a_MHz": {"HSE06": -19.7, "DD-PBE0": -20.3, "r²SCAN": -19.0, "PBEsol": -15.4}, "axial_b_MHz": {"HSE06": 1.1, "DD-PBE0": 1.13, "r²SCAN": 0.87, "PBEsol": 0.74}, "principal_values_in_HSE06_MHz": [-20.9, -20.6, -17.5], "axis_of_b_in_HSE06": "-0.45 0.67 0.59", "quadrupole_coupling_eQVzz/h_MHz": {"HSE06": -3.52, "DD-PBE0": -3.65, "r²SCAN": -3.1, "PBEsol": -2.74}, "η_in_HSE06": 0.69}, {"nucleus": "¹⁷O", "count": 1, "place_Å": "-1.32 0.98 2.78", "from_the_nearest_atom_with_the_most_spin_Å": 2.71, "neighbours": "3 Al at 1.77 to 1.85 Å", "spin_on_each_atom": {"HSE06": 0.023, "DD-PBE0": 0.019, "r²SCAN": 0.033, "PBEsol": 0.036}, "spin_in_its_sphere_in_HSE06": {"s": 0.001, "p": 0.021}, "isotropic_a_MHz": {"HSE06": -4.5, "DD-PBE0": -4.76, "r²SCAN": -5.8, "PBEsol": -3.08}, "core's_part_of_a_in_HSE06_MHz": 3.36, "axial_b_MHz": {"HSE06": -4.45, "DD-PBE0": -3.85, "r²SCAN": -5.93, "PBEsol": -5.99}, "principal_values_in_HSE06_MHz": [-13.4, -0.08, -0.04], "axis_of_b_in_HSE06": "-0.08 0.99 0.11", "quadrupole_coupling_eQVzz/h_MHz": {"HSE06": 3.93, "DD-PBE0": 3.93, "r²SCAN": 3.77, "PBEsol": 3.65}, "η_in_HSE06": 0.15}, {"nucleus": "²⁷Al", "count": 1, "place_Å": "-0.53 -0.27 3.90", "from_the_nearest_atom_with_the_most_spin_Å": 2.0, "neighbours": "6 O at 1.83 to 2.00 Å", "spin_on_each_atom": {"HSE06": -0.005, "DD-PBE0": -0.006, "r²SCAN": -0.006, "PBEsol": -0.004}, "spin_in_its_sphere_in_HSE06": {"s": -0.001, "p": -0.003, "d": -0.002}, "isotropic_a_MHz": {"HSE06": -11.5, "DD-PBE0": -11.6, "r²SCAN": -11.5, "PBEsol": -10.9}, "axial_b_MHz": {"HSE06": 0.97, "DD-PBE0": 1.04, "r²SCAN": 0.71, "PBEsol": 0.5}, "principal_values_in_HSE06_MHz": [-12.6, -12.4, -9.6], "axis_of_b_in_HSE06": "0.41 0.75 0.52", "quadrupole_coupling_eQVzz/h_MHz": {"HSE06": 5.06, "DD-PBE0": 5.27, "r²SCAN": 4.4, "PBEsol": 3.83}, "η_in_HSE06": 0.44}], "agreement_between_methods": {"about": "Each is against HSE06. The overlap is 1 − Σ|s − s′|/Σ(|s| + |s′|) over all atoms, and is 1 where their spins are the same. The counts and the mean are over the shells above that have a principal value of 5 MHz or more in HSE06, and the mean is of the changes' sizes, in the principal value whose axis lies nearest to that of HSE06's largest.", "DD-PBE0": {"overlap_of_the_atoms'_spins": 0.96, "shells_with_the_same_sign_of_a": "6 of 6", "same_strongest_shell": true, "mean_change_in_the_largest_principal_value_percent": 4}, "r²SCAN": {"overlap_of_the_atoms'_spins": 0.9, "shells_with_the_same_sign_of_a": "6 of 6", "same_strongest_shell": true, "mean_change_in_the_largest_principal_value_percent": 11}, "PBEsol": {"overlap_of_the_atoms'_spins": 0.76, "shells_with_the_same_sign_of_a": "6 of 6", "same_strongest_shell": true, "mean_change_in_the_largest_principal_value_percent": 19}}, "host_crystal": {"space_group": "R-3c", "primitive_cell_Å": ["-4.7596 0.0000 0.0000", "2.3798 -4.1219 0.0000", "-2.3798 1.3740 4.3321"], "supercell_matrix": [[-2, -3, -1], [0, 2, -1], [3, 0, -1]], "nearest_image_Å": 12.7}, "run_times": ["a rough start in PBEsol or PBEsol+U, an HSE06 relaxation, and the couplings in HSE06 and then in the three other methods, in VASP (189 atoms): 5,769 s on 16 vCPUs (Intel Xeon)."]}